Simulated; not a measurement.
{"formula": "Fr2LiRh3F12", "space_group": "R-3m", "property": "relaxed structure and formation energy", "method": {"name": "r²SCAN", "program": "dft", "known_error": "On oxides and halides in our tests, it missed measured formation enthalpies by 0.07 eV per atom and volumes by 1% on average."}, "notes": ["A learned potential took the relaxation's first steps, and DFT finished it. No distortion of lower symmetry was looked for, except any that an order of spins or orbitals brings, so the crystal may be unstable against one.", "The values with spin–orbit coupling rest on a further run, with no atom moved. All the others leave it out.", "The hull is built from a list of measured and predicted phases of these elements, in the same method. Most of those were relaxed by a learned potential and then loosely by DFT, which in a few left the potential's cell as it was.", "A label such as F1 counts that element's sites, in the structure's order.", "The formation energy is relative to bcc Fr (a calculated form, as the solid has never been made), bcc Li, fcc Rh and F₂ molecules.", "Our list of phases has no other structure of this formula, so none was compared.", "Nearly all the compounds of Fr from which the hull is built are copies of like elements' compounds, so a missing competing phase is likelier than usual.", "Francium has no stable isotope, so this crystal is radioactive.", "In our tests on compounds of Rh, Ir, Pd, Pt or Au with oxygen or a halogen, the gap in r²SCAN was typically 30 to 50% narrower than HSE06's, which may itself be too wide."], "structure": {"cell": {"a": 7.295, "c": 18.404}, "sites": [["Fr", "6c", 0, 0, 0.3665], ["Li", "3a", 0, 0, 0], ["Rh", "9d", 0.5, 0, 0.5], ["F", "18h", 0.1323, 0.8677, 0.9373], ["F", "18h", 0.1348, 0.8652, 0.1913]], "relaxed_in": "r²SCAN", "before_relaxation": {"source": "a guess, made by putting other elements into another crystal's structure, with its cell estimated from like compounds, by learned potentials and a fit to DFT's volumes", "space_group": "R-3m", "cell": {"a": 7.322, "c": 18.502}, "sites": [["Fr", "6c", 0, 0, 0.3622], ["Li", "3a", 0, 0, 0], ["Rh", "9d", 0.5, 0, 0.5], ["F", "18h", 0.1334, 0.8666, 0.9381], ["F", "18h", 0.1358, 0.8642, 0.1911]]}}, "values": {"formation_energy_eV_per_atom": -2.28, "energy_above_hull_meV_per_atom": 0, "band_gap_eV": 1.56, "gap_is_direct": false, "least_direct_gap_eV": 1.58, "density_g_per_cm3": 5.81, "volume_Å3_per_atom": 15.71, "magnetic_order": "none", "formation_energy_with_spin_orbit_eV_per_atom": -2.282, "band_gap_with_spin_orbit_eV": 1.47, "least_direct_gap_with_spin_orbit_eV": 1.47, "dimensions_of_bonding": 3, "is_polar": false, "nearest_neighbours_Å": {"Rh–F": 1.96, "Li–F": 2.03, "Fr–F": 3.09}, "neighbours": {"Fr": "6 F (3 at 3.09 and 3 at 3.21 Å) [FrF₆ octahedron, angles 85 to 92°; 9 more F at 3.65 to 3.71 Å]", "Li": "6 F at 2.03 Å [LiF₆ octahedron]", "Rh": "6 F (2 at 1.96 and 4 at 1.99 Å) [RhF₆ octahedron, angles 84 to 96°]", "F1": "1 Rh at 1.96 Å, 1 Li at 2.03 Å and 1 Fr at 3.09 Å", "F2": "2 Rh at 1.99 Å (133° apart) and 1 Fr at 3.21 Å"}, "shortest_distances_of_other_pairs_Å": {"Rh–Rh": 3.65, "Li–Rh": 3.72}, "lowest_mixture_of_other_formulas": [{"formula": "Fr2RhF6", "space_group": "Fm-3m", "share_of_atoms": 0.5, "formation_energy_eV_per_atom": -2.438, "structure_is_by_analogy": true}, {"formula": "LiRhF4", "space_group": "I4_1/a", "share_of_atoms": 0.333, "formation_energy_eV_per_atom": -2.281, "structure_is_by_analogy": true}, {"formula": "RhF3", "space_group": "R-3c", "share_of_atoms": 0.148, "formation_energy_eV_per_atom": -1.811, "structure_is_from": "the Materials Project"}, {"formula": "Rh", "share_of_atoms": 0.018}], "energy_above_that_mixture_meV_per_atom": -32}, "notes_on_the_results": {"notes": ["Through its 6 F, Li shares corners with 6 Rh. Through its 6 F, Rh shares corners with 2 Li and 4 Rh (Rh–F–Rh 133°). That count leaves out Fr.", "The relaxed crystal is itself among the listed phases, one built by analogy with a form of Cs₂LiRh₃F₁₂.", "No moments survive from a start with parallel spins.", "The band gap is indirect, from Γ to the zone-boundary point k = (0, 0, 1.5). The least direct gap lies at Γ. Here k is in the reciprocal axes of the conventional cell."]}, "run_times": {"relaxation_and_ground_state": ["The learned potential PET-MAD, first guess at the structure, which DFT may not use (18 atoms): 8 s on 4 vCPUs (AMD EPYC).", "r²SCAN single point, 3 runs (18 atoms): from 14 s (3×3×3 k-mesh) to 75 s (50 k-points, spin-polarised) on 4 vCPUs (Intel Xeon), summing to 2.0 min.", "r²SCAN relaxation (18 atoms, 50 k-points, 6 steps): 1.7 min on 4 vCPUs (Intel Xeon).", "r²SCAN single point with band energies, 2 runs (18 atoms, 50 k-points): 24 s (bands at 7 k-points) and 43 s (bands at 33 k-points) on 4 vCPUs (Intel Xeon).", "r²SCAN+SOC single point with band energies (18 atoms, 3×3×3 k-mesh, bands at 7 k-points): 16 s on 16 vCPUs (AMD EPYC).", "Together these used 24 vCPU-minutes."]}}